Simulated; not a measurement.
{"fragment": "MoCl4", "formula": "MoCl4", "covered_by": "Cl*, 6 in the cell, or 5.3 a nm²", "face": "Mo(110)", "about": "Part of a network of reactions for the thermal atomic layer deposition of Mo on itself. The slab was cut from the crystal at rev-vdW-DF2's lattice (a = 3.149 Å), and is 6.7 Å thick, with its lowest 50% of atoms held. In rev-vdW-DF2's tests of this slab with Cl, CO and an adatom, a finer k-mesh than the energies' moved an energy of adsorption by up to 0.03 eV (1.5%), a wider cell (where the site was the same) by 0.02 eV (0.8%), and more held layers by 0.02 eV (0.9%), where the percentages are of those energies' mean size. ", "method": "Plane-wave PAW DFT in our DFT code. rev-vdW-DF2 made the structures and vibrations, from starts that learned potentials proposed, and r²SCAN+rVV10, optB88-vdW and RPBE are single points on those structures. optB88-vdW is close kin to rev-vdW-DF2, so their agreement shows little. RPBE has no dispersion, so it binds large fragments too weakly, to the slab and to each other. A star marks what is adsorbed. Energies are electronic, with no zero-point energy unless they say so. PET-MAD ran with D3 dispersion. The slab is Mo64, with its lowest 32 atoms held, in a cell of 1.12 nm² by 22.5 Å, with a dipole correction. Its k-mesh is 2×2 shifted for structures and 3×3 for energies, which are extrapolated from a Gaussian smearing of 0.2 eV. Each energy had a search for lower electronic states. rev-vdW-DF2's also tested for a magnet, and the other methods have spin only where it found one. In a bond or a structure the slab's atoms are marked (s) and the layer's (l), and z is from the slab's highest atom under the layer alone. Atoms count as bonded within 1.22 times the sum of their covalent radii plus 0.1 Å, and hollows of different stacking aren't told apart. Wavenumbers are with the slab held still, so by the reduced mass the stretch of a bond to one of its atoms is too low, by up to about half where that atom is much the lighter. The layer is held still too, so the stretch of a heavy atom's bond to one of its light atoms can be several times too low. The layer's copies are spectators, and whatever the equation names is added to them. Every structure has that same count, which stay whole on the slab but are arranged anew, and its energy is taken against the layer alone, as its own search arranged it, which needn't be the lowest way. What is added can squeeze the spectators into the rest of a small cell, which can cost more than on a wide face at this coverage. Only a metal atom that is added, bare or in a complex, may bond to spectators, and not if one of its ligands is their like. Any other bond to one counts as another species, and so as another step. Whether such a layer would form, or last at a process's temperature, isn't tested here.", "the_layer_alone_in_rev-vdW-DF2": {"copies_by_their_bonds": {"Cl to 3 Mo": 6}}, "known_errors": ["Against 9 binding energies of H, O and small molecules on Ru, Rh and Ir, derived from measurements, the mean absolute error was 0.33 eV (29% of the mean size) in rev-vdW-DF2, 0.49 (43%) in r²SCAN+rVV10, 0.33 (29%) in optB88-vdW and 0.29 (25%) in RPBE. In rev-vdW-DF2, all of them were too strong. RPBE's error is mostly that of NH₃ and two alkanes, which it binds too weakly or not at all. In rev-vdW-DF2, 7 differences between them of over 0.2 eV (0.61 on average) were 25% off, and 100% had the right sign. So rev-vdW-DF2 missed our pass mark (0.2 eV and 25%, with differences under 50% off and 85% right in sign). Trends between faces are barely tested. No measured case had a halogen, a precursor or a large ligand, or was on Mo or a compound.", "In all 26 whole reactions that were checked against tabulated enthalpies (of metal halides, carbonyls and RuO₄), all four methods put the way from the gaseous precursor to the film too far uphill, by a mean 1.6 to 1.9 eV a molecule (47% to 57% of the mean size). Their spread doesn't show this error, and how it's shared among the steps is unknown.", "That check is of clean faces. Among spectators only two values were checked, water's binding among O on Ru and CO's barrier to burning among O on Rh (with 0.44 of a layer, against the measured 0.5), and the mean absolute error was 0.18 eV (20% of the mean size) in rev-vdW-DF2, 0.33 (37%) in r²SCAN+rVV10, 0.18 (21%) in optB88-vdW and 0.27 (30%) in RPBE. These are too few for a pass.", "A lower arrangement may exist. A fragment that is no step's reactant has seldom had such a start.", "Of 161 random states and tops on covered faces, a search twice as long from another seed found one lower by over 0.1 eV for 29 (18%), by 1.12 eV at most, and only a higher one for 25. It found one for 1 of the 2 that had none.", "In 14 random cases with no spin in the narrower cells, VASP's r²SCAN+rVV10 gave the saddles' heights over their two ends within 0.008 eV of this program's on average (1.0% of their mean size), and 0.04 eV at worst."], "search": "The learned potential PET-MAD relaxed 56 starts, and then 32 changes to the lowest. The starts brought the free molecule down onto the layer or into a hole in it, or took its poses from the clean face, so a lower form may lie behind a barrier. Some were set aside, as it bonded to a spectator (19 starts); it broke up (3 starts). Another learned potential relaxed the lowest again. DFT relaxed 5 of the proposed structures.", "reaction": "MoCl4(g) → MoCl4*", "its_energy_eV": {"covered": {"rev-vdW-DF2": -4.21, "r²SCAN+rVV10": -4.49, "optB88-vdW": -4.16, "RPBE": -1.64, "range": "2.85 eV, 79% of their mean size (0.33 eV without RPBE)", "signs": "agree"}, "clean": {"rev-vdW-DF2": -5.74, "r²SCAN+rVV10": -5.91, "optB88-vdW": -5.64, "RPBE": -3.59}}, "rise_from_the_clean_face_eV": {"rev-vdW-DF2": 1.54, "r²SCAN+rVV10": 1.43, "optB88-vdW": 1.48, "RPBE": 1.95, "range": "0.52 eV, 32% of their mean size (0.11 eV without RPBE)", "signs": "agree"}, "entrance": "PET-MAD pressed the molecule through the layer onto the slab and lifted it off in several ways, and DFT relaxed only the highest point of the lowest one or two, with the height of its centre held and springs that keep its bonds from stretching far, which can raise it. A point whose layer then moved by over 0.8 Å is passed over, so the easiest way in may be lower. It lay 5.4 Å from the slab, and at -0.17 eV against the free molecule in rev-vdW-DF2. So no clear barrier over the gas was seen, but the potential may hide one further in.", "in_rev-vdW-DF2": {"bonded": "Mo to 5 Mo; Cl to 1 Mo (×4)", "bonded_on_the_clean_face": "Mo to 4 Mo; Cl to 1 Mo (×2); Cl to 3 Mo (×2)", "bonds_to_the_slab_Å": {"Mo1–Mo(s)": [2.3, 3.43, 3.43, 3.44, 3.44], "Cl2–Mo(s)": [2.51], "Cl3–Mo(s)": [2.53], "Cl4–Mo(s)": [2.53], "Cl5–Mo(s)": [2.52]}, "own_bonds_Å": {"Mo1–Cl2": 2.45, "Mo1–Cl3": 2.44, "Mo1–Cl4": 2.44, "Mo1–Cl5": 2.45}, "bader_charge_e": -1.2, "bader_charges_e": {"Mo1": 1.06, "Cl2": -0.56, "Cl3": -0.56, "Cl4": -0.56, "Cl5": -0.56}, "work_function_eV": {"the_layer_alone": 4.61, "with_it": 4.8}, "moment_of_the_cell_μB": 0.95, "wavenumbers_cm-1": "58 62 77 112 139 145 181 185 192 195 223 247 273 283 291", "to_the_nearest_spectators_Å": ["Cl4–Cl(l) 3.37", "Cl3–Cl(l) 3.37", "Cl3–Cl(l) 3.38"], "structure_Å": "Mo1 0.00 0.00 2.09; Cl2 2.38 0.45 2.43; Cl3 0.55 -2.35 2.47; Cl4 -0.55 2.35 2.47; Cl5 -2.38 -0.45 2.43; Mo(s) -2.72 -0.01 -0.02; Mo(s) 0.90 -2.53 -0.03; Mo(s) 0.00 0.00 -0.21; Mo(s) -0.90 2.54 -0.03; Mo(s) 2.72 0.01 -0.02; Cl(l) -3.26 4.25 1.85; Cl(l) 3.26 -4.25 1.85; Cl(l) -2.28 -4.09 1.84"}, "doubts": ["Some of these results are doubtful; see the notes after them."], "notes_on_the_results": {"doubts": ["On PET-MAD 9 of 56 starts of MoCl4* broke up, so it may split where it reaches the slab, as most of those starts put it in a ready hole in the layer. Its state is only the lowest that stayed whole.", "In rev-vdW-DF2 4 of 5 starts of MoCl4* on the clean face didn't stay as they were. The lowest of those became MoCl2* + 2 Cl*, 0.98 eV below the given state, which may be short-lived.", "On PET-MAD 63 of 64 starts of MoCl4* on the clean face broke up, so it may split as it lands. Its state is only the lowest that stayed whole."]}, "run_times": ["a search for a fragment's layers with the learned potential PET-MAD (80 atoms): 1,005 s on 16 vCPUs (AMD EPYC).", "anneals by molecular dynamics, and relaxations with a learned potential, and not DFT (70 atoms): 75 s on one shared H100.", "relaxations with a learned potential, and not DFT, 2 runs (70 to 75 atoms): 1 to 2 s each on one shared H100.", "rev-vdW-DF2 relaxation of a slab in our DFT code, 10 runs (70 to 75 atoms): 36 to 401 s each on 16 vCPUs (AMD EPYC, Intel Xeon).", "rev-vdW-DF2 single point on a slab in our DFT code, with a search for lower electronic states, 6 runs (70 to 75 atoms): 20 to 391 s each on 16 vCPUs (AMD EPYC).", "a search for a fragment's poses with the learned potential PET-MAD (69 atoms): 373 s on 16 vCPUs (AMD EPYC).", "a search for a fragment's poses among spectators with the learned potential PET-MAD (75 atoms): 572 s on 16 vCPUs (Intel Xeon).", "r²SCAN+rVV10 single point on a slab in our DFT code, with a search for lower electronic states, 4 runs (70 to 75 atoms): 107 to 1,169 s each on 16 vCPUs (AMD EPYC, Intel Xeon).", "optB88-vdW single point on a slab in our DFT code, with a search for lower electronic states, 4 runs (70 to 75 atoms): 40 to 343 s each on 16 vCPUs (AMD EPYC, Intel Xeon).", "RPBE single point on a slab in our DFT code, with a search for lower electronic states, 4 runs (70 to 75 atoms): 29 to 566 s each on 16 vCPUs (AMD EPYC, Intel Xeon).", "rev-vdW-DF2 force constants of an adsorbate by finite differences in our DFT code (75 atoms): 1,031 s on 16 vCPUs (Intel Xeon).", "rev-vdW-DF2 relaxation with a molecule's height held in our DFT code, with the learned potential PET-MAD choosing the steps, 2 runs (75 atoms): 226 to 314 s each on 16 vCPUs (AMD EPYC, Intel Xeon)."]}